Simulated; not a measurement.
{"formula": "Ta3TeBr4Cl3", "space_group": "P3m1", "property": "relaxed structure and formation energy", "method": {"name": "r²SCAN+rVV10", "program": "dft", "known_error": "On layered crystals in our tests, it missed measured formation enthalpies by 0.08 eV per atom and volumes by 1.9% on average. Its competing phases and elements may have used any of our builds. Put on one zero, their energies agreed within 0.13 meV per atom in nine of ten, but about one magnetic run in fifty ended in another state."}, "notes": ["A learned potential took the relaxation's first steps, and DFT finished it. No distortion of lower symmetry was looked for, except any that an order of spins or orbitals brings, so the crystal may be unstable against one.", "The values with spin–orbit coupling rest on a further run, with no atom moved. All the others leave it out.", "The hull is built from a list of measured and predicted phases of these elements, in the same method. Most of those were relaxed by a learned potential and then loosely by DFT, which in a few left the potential's cell as it was.", "In our tests the cohesive energies of 22 transition metals missed by 0.4 eV per atom on average, and a compound carries its elements' errors in proportion.", "A label such as Br1 counts that element's sites, in the structure's order.", "The formation energy is relative to bcc Ta, trigonal Te, solid Br₂ and Cl₂ molecules.", "Our list of phases has no other structure of this formula, so none was compared."], "caution": "Some of these results are doubtful; see the notes after them.", "values": {"formation_energy_eV_per_atom": -1.177, "energy_above_hull_meV_per_atom": 1, "cohesive_energy_eV_per_atom": 4.58, "band_gap_eV": 0.96, "gap_is_direct": true, "least_direct_gap_eV": 0.96, "density_g_per_cm3": 6.32, "volume_Å3_per_atom": 26.19, "magnetic_order": "none", "formation_energy_with_spin_orbit_eV_per_atom": -1.171, "band_gap_with_spin_orbit_eV": 0.96, "least_direct_gap_with_spin_orbit_eV": 0.96, "dimensions_of_bonding": 2, "is_polar": true, "nearest_neighbours_Å": {"Ta–Cl": 2.42, "Ta–Br": 2.66, "Ta–Te": 2.7}, "neighbours": {"Ta": "2 Cl at 2.42 Å, 3 Br (2 at 2.66 and 1 at 2.84 Å), 1 Te at 2.70 Å and 2 Ta at 2.86 Å [TaCl₂Br₃Te octahedron, angles 80 to 110°]", "Te": "3 Ta at 2.70 Å", "Br1": "3 Ta at 2.84 Å", "Br2": "2 Ta at 2.66 Å (105° apart)", "Cl": "2 Ta at 2.42 Å (73° apart)"}, "lowest_mixture_of_other_formulas": [{"formula": "Ta3TeBr7", "space_group": "P6_3mc", "share_of_atoms": 0.571, "formation_energy_eV_per_atom": -0.969, "structure_is_by_analogy": true}, {"formula": "Ta3TeCl7", "space_group": "P-3m1", "share_of_atoms": 0.429, "formation_energy_eV_per_atom": -1.455, "structure_is_by_analogy": true}], "energy_above_that_mixture_meV_per_atom": 1}, "structure": {"cell": {"a": 7.07, "c": 6.655}, "sites": [["Ta", "3d", 0.135, 0.865, 0], ["Te", "1a", 0, 0, 0.3202], ["Br", "1b", "1/3", "2/3", 0.7782], ["Br", "3d", 0.5014, 0.4986, 0.2089], ["Cl", "3d", 0.8361, 0.1639, 0.7665]], "relaxed_in": "r²SCAN+rVV10", "before_relaxation": {"source": "a calculated one, made by putting other elements into a structure from the Materials Project or the Crystallography Open Database and relaxing it with the learned potential PET-OMat", "space_group": "P3m1", "cell": {"a": 7.166, "c": 7.839}, "sites": [["Ta", "3d", 0.1348, 0.8652, 0], ["Te", "1a", 0, 0, 0.2748], ["Br", "1b", "1/3", "2/3", 0.8138], ["Br", "3d", 0.5007, 0.4993, 0.1753], ["Cl", "3d", 0.8398, 0.1602, 0.7981]]}}, "notes_on_the_results": {"notes": ["Through its 1 Te, 3 Br and 2 Cl, Ta shares edges with 4 Ta.", "The strongest bonds, judged by their lengths, form layers, and the shortest contact between those is Te–Cl at 3.58 Å.", "No lower state came from starting with parallel or opposed spins.", "The band gap is direct, at M.", "At its size, the gap in r²SCAN+rVV10 is typically 20 to 40% too narrow, by our tests, and can be under half the real one."]}, "run_times": {"relaxation_and_ground_state": ["The learned potential PET-MAD, first guess at the structure, which DFT may not use (11 atoms): 12 s on 4 vCPUs (AMD EPYC).", "r²SCAN+rVV10 single point, 5 runs (11 atoms): from 11 s (48 k-points, light settings) to 31 s (144 k-points) on 4 vCPUs (Intel Xeon), summing to 99 s.", "r²SCAN+rVV10 relaxation, 3 runs (11 atoms): from 7 s (80 k-points, 2 steps) to 15 s (4×4×4 k-mesh, 8 steps) on 16 vCPUs (Intel Xeon), summing to 34 s.", "r²SCAN+rVV10 single point with band energies (11 atoms, 5×5×5 k-mesh, bands at 74 k-points): 14 s on 16 vCPUs (Intel Xeon).", "r²SCAN+rVV10 single point with band energies (11 atoms, 5×5×5 k-mesh, bands at 18 k-points): 20 s on 4 vCPUs (Intel Xeon).", "r²SCAN+rVV10+SOC single point with band energies (11 atoms, 48 k-points, bands at 9 k-points): 10 s on 16 vCPUs (AMD EPYC).", "Together these used 24 vCPU-minutes."]}}